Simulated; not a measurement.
{"material": "amorphous Nb₃₅Ta₂₄Ti₁₆Te₂₅ oxide", "nominal_atomic_percent": {"Nb": 10.62, "O": 69.65, "Ta": 7.28, "Te": 7.59, "Ti": 4.86}, "how_its_cells_were_made": "The learned potential PET-MAD-S 1.6 cooled 6 melts of about 100 atoms (starting temperature 3300 to 4500 K) at 72 to 99 K/ps, with its pressure corrected to DFT's, to 45% of their starting temperature, and then to 300 K in a few ps. VASP, in r²SCAN+rVV10 without spin, then relaxed each glass's atoms and volume at 0 K. Springs kept the hot anions from pairing. So fast a quench leaves more disorder than a real glass has, and the composition may really crystallise or unmix.", "cell": "Number 5 of 6. One cell's values scatter about the glass's.", "atoms_in_the_cell": {"Nb": 10, "O": 69, "Ta": 8, "Te": 7, "Ti": 5}, "structure": {"method": "A learned potential's quench, last relaxed in r²SCAN+rVV10 by our DFT code.", "cubic_cell_side_angstrom": 11.117, "positions_angstrom": {"Nb": [[10.63, 10.06, 1.86], [5.61, 4.15, 9.29], [2.82, 8.64, 2.43], [6.45, 0.55, 8.58], [0.24, 4.82, 7.09], [0.4, 1.86, 6.2], [8.24, 4.4, 2.39], [5.73, 1.81, 2.59], [3.78, 0.16, 0.14], [8.65, 3.18, 8.58]], "O": [[10.39, 7.93, 2.26], [8.02, 3.59, 4.33], [6.35, 5.74, 2.55], [0.49, 11.11, 6.69], [8.14, 1.4, 7.43], [5.0, 10.45, 5.27], [3.9, 5.86, 4.33], [7.79, 0.08, 9.85], [10.17, 0.54, 0.86], [4.32, 8.61, 8.69], [1.93, 1.84, 7.8], [1.26, 9.39, 1.53], [3.9, 9.6, 0.83], [0.21, 0.53, 9.27], [1.47, 4.46, 8.6], [2.47, 0.97, 1.32], [7.0, 8.37, 4.18], [6.44, 0.05, 2.7], [7.94, 0.06, 5.11], [10.04, 8.14, 4.93], [4.81, 7.84, 5.69], [6.12, 1.91, 4.76], [10.51, 2.81, 7.53], [3.37, 10.91, 7.12], [5.37, 6.12, 9.14], [9.94, 5.14, 5.88], [5.15, 0.23, 9.82], [2.81, 10.25, 3.41], [5.44, 4.45, 0.18], [4.62, 7.93, 2.85], [6.22, 10.04, 7.58], [7.95, 3.68, 6.73], [2.48, 7.08, 1.25], [8.67, 7.43, 9.78], [4.06, 1.34, 3.61], [3.89, 3.22, 9.38], [2.08, 4.32, 0.19], [10.3, 7.53, 7.63], [11.02, 6.63, 10.36], [0.41, 5.34, 1.74], [2.63, 0.19, 9.8], [1.12, 6.32, 6.26], [1.13, 3.67, 5.91], [9.89, 4.81, 8.67], [7.95, 6.8, 6.43], [0.37, 0.12, 3.17], [8.74, 5.21, 0.78], [6.19, 5.47, 5.22], [4.7, 3.58, 2.83], [9.93, 1.85, 5.19], [4.97, 1.49, 0.95], [1.11, 9.11, 8.94], [7.64, 4.69, 9.46], [9.37, 2.16, 9.93], [2.72, 6.62, 9.82], [8.96, 10.0, 2.79], [9.58, 9.85, 8.68], [2.65, 8.61, 6.63], [7.16, 2.93, 1.95], [3.55, 5.66, 6.78], [6.73, 2.53, 9.19], [1.39, 2.84, 2.93], [2.01, 7.7, 3.93], [10.19, 9.46, 11.04], [8.76, 5.95, 3.64], [2.25, 1.36, 5.18], [5.51, 4.19, 7.44], [5.32, 1.47, 7.11], [9.87, 3.48, 2.55]], "Ta": [[2.09, 0.94, 3.21], [4.53, 9.31, 6.87], [2.73, 7.04, 5.62], [1.62, 10.79, 8.21], [10.49, 8.37, 9.43], [9.68, 0.17, 10.13], [4.32, 1.01, 5.6], [7.99, 1.94, 5.55]], "Te": [[4.39, 7.39, 10.1], [10.58, 6.75, 3.64], [4.6, 4.52, 5.71], [0.38, 3.46, 1.48], [2.03, 2.88, 9.45], [4.69, 5.1, 1.78], [9.0, 8.32, 6.51]], "Ti": [[9.09, 5.8, 10.13], [5.69, 7.13, 4.05], [7.47, 10.11, 3.73], [8.15, 5.1, 5.53], [1.52, 6.07, 0.13]]}}, "density": {"method": "The volume that VASP's r²SCAN+rVV10 gave after the learned potential's quench.", "known_error": "It was 4% from the measured density (root mean square) in 45 oxide glasses and dense films.", "g_per_cm3": 5.58}, "thermal_conductivity": {"method": "Calculated by the harmonic theory of Allen and Feldman, in r²SCAN+rVV10 without spin, by our plane-wave PAW DFT code. That relaxed the cell's atoms again at its volume, to 0.003 eV/Å, and found its force constants by perturbation theory, at 500 eV and Γ. They were interpolated to 4×4×4 wavevectors, with the long-ranged forces of the Born charges. A mode's diffusivity sums its couplings to the others by the heat flux, and we gave that sum's delta function a Gaussian's standard deviation of 1.1 meV, which is four spacings of the lower half of the modes. The modes have Bose–Einstein statistics, and the structure is frozen at every temperature. Anharmonicity, the long free paths of sound waves, any electrons' heat and a film's interfaces are left out.", "known_error": "It usually reads low, and it failed its check on films. For about 55 bulk oxide glasses at room temperature, it gave a median 0.8 of the measured value, and 0.65 to 1.1 for eight in ten. About a quarter of those were measured as diffusivities, which we multiplied by our own heat capacities. For 19 oxide and nitride films the median was 0.8 too, but that range was 0.5 to 1.6, and it predicted the changes between one laboratory's films no better than assuming none. In–Zn and In–Ga–Zn oxides read 0.45 to 0.75, and no oxide of Hf or Zr could be checked. Other temperatures are nearly unchecked, and the cold values can be much lower still, as Si₃N₄'s was at 100 K.", "at_300_k_w_per_m_k": 0.738, "along_x_y_and_z_at_300_k_w_per_m_k": [0.785, 0.685, 0.743], "by_temperature_w_per_m_k": {"100 K": 0.365, "150 K": 0.508, "200 K": 0.61, "250 K": 0.684, "300 K": 0.738, "400 K": 0.808, "500 K": 0.848, "600 K": 0.873}}, "dielectric_response": {"method": "Perturbation theory in r²SCAN+rVV10 by our DFT code, on a shifted 2×2×2 mesh, with the ions' part from the harmonic modes at Γ. One soft mode can dominate that part in a cell.", "known_error": "These weren't themselves checked against measurements. In 356 oxide cells both constants were a median 2% above those of a method in VASP, whose static constant erred by about 25% against measured oxides. That one was 1.6 to 1.8 times too high for five of nine films with much La or Zr, and only 0.4 to 0.6 of the four highest measured constants, those of Nb₂O₅, SrTa₂O₆, LaLuO₃ and a bismuth borate.", "electronic_dielectric_constant": 4.82, "static_dielectric_constant": 27.4, "mean_born_charges_e": {"Nb": 6.91, "O": -2.58, "Ta": 6.58, "Te": 4.21, "Ti": 5.33}}, "run_times": ["r²SCAN+rVV10 relaxation, perturbation theory with a field and Allen–Feldman sums in our DFT code (99 atoms): 571 s on 16 vCPUs (AMD EPYC)."]}